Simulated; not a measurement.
{"formula": "NbNi0.5Cr0.5P", "space_group": "Pnma", "property": "random alloy", "of": {"alloy": "NbNi1-xCrxP", "x": 0.5}, "method": {"name": "r²SCAN on a special quasirandom cell of 60 atoms, at 0 K and without the entropy of mixing", "program": "The DFT code, and icet 4.0 for the arrangement", "known_error": "We have no test on such alloys, and in our tests on eight alloys of two metals, the mixing energy missed the measured or fitted one by 17 meV per atom on average, and by 48 in Cu–Au."}, "notes": ["The cell's spins were started in the ferromagnetic order that was found for NbCrP. No other start was tried, so a lower state may exist, and a real alloy's spins may be disordered. The mixing energy is taken from each end member's own lowest state, which for NbNiP has no moments.", "In our tests on metals, r²SCAN made strong magnets' moments 14% too large on average, and gave moments to many that have no magnetic order, which can also shift a mixing energy.", "Without a U, r²SCAN's gap in a compound with moments on an open d shell can be several times too narrow, or missing.", "r²SCAN puts the magnetic metals Cr, Fe and Co too low in energy beside many of their compounds, so one that has been made can seem unstable, most of all where that element is among its competing phases. In our tests, the formation energies of CoSb, Co₂P, Zr₂Co, HfCo₂, FeGe, FeSi and Cr₃Si lay about 0.1 to 0.2 eV per atom above measured ones, but those of Pt's alloys with Cr or Fe (CrPt₃, FePt, FePt₃ and Fe₃Pt) lay about as far below."], "structure": {"cell": {"a": 6.192, "b": 3.551, "c": 7.195}, "sites": [["Nb", "4c", 0.0294, 0.25, 0.1722], [{"Ni": 0.5, "Cr": 0.5}, "4c", 0.1425, 0.25, 0.5611], ["P", "4c", 0.2713, 0.25, 0.8734]], "relaxed_in": "r²SCAN", "starting_structure": "one between the relaxed NbNiP and NbCrP, both begun in the structure of NbNiP, which is a calculated one from the Materials Project"}, "values": {"mixing_energy_meV_per_atom": 19.1, "interaction_parameter_eV_per_shared_site": 0.229, "formation_energy_eV_per_atom": -0.818, "net_spin_moment_μB_per_atom": 0.2, "mean_sizes_of_spin_moments_in_atomic_spheres_μB": {"Nb": 0.08, "Cr": 1.33}, "density_g_per_cm3": 7.52, "volume_Å3_per_atom": 13.18, "volume_above_vegards_law_percent": -0.5}, "ground_state": {"method": "r²SCAN", "program": "dft", "energy_above_hull_meV_per_atom": 23}, "notes_on_the_results": {"notes": ["Among measured and predicted phases the hull is of Nb5Ni4P4 (I4/m), NbCrP (Pnma), CrNiP (Pnma) and NbP (I4_1md), and lies 4 meV per atom below the end members in this structure, from which the mixing energy is taken.", "The mixing energy takes the end members on the cell's own k-points, and would be 19.0 meV per atom with them on their usual meshes. In our tests on small cells of metals, the k-points left errors of up to 4 meV per atom in the mixing energy.", "The structure is the supercell's average, in NbNiP's symmetry, and the atoms lie up to 0.06 Å from its sites. A learned potential took the relaxation's first steps, and DFT finished it.", "The formation energy is relative to bcc Nb, antiferromagnetic bcc Cr, ferromagnetic fcc Ni and black P (measured enthalpies usually start from red P or else from white P, which lies higher)."]}, "run_times": {"this_property": ["r²SCAN single point, 5 runs (12 atoms): from 11 s (224 k-points, spin-polarised, light settings) to 27 s (588 k-points) on 4 vCPUs, summing to 90 s.", "r²SCAN relaxation (12 atoms, 240 k-points, 6 steps): 16 s on 4 vCPUs (AMD EPYC 9R45).", "r²SCAN single point with band energies, 3 runs (12 atoms, 320 k-points): from 16 s (bands at 33 k-points) to 80 s (bands at 256 k-points) on 4 vCPUs, summing to 2.1 min.", "r²SCAN single point with band energies (12 atoms, 320 k-points, bands at 765 k-points): 15 s on 16 vCPUs (AMD EPYC).", "The learned potential PET-OMat, first guess at the structure, which DFT may not use (12 atoms): 13 s on 4 vCPUs (AMD EPYC).", "r²SCAN single point, 14 runs (12 atoms): from 10 s (200 k-points, light settings) to 41 s (200 k-points, spin-polarised, light settings) on 4 vCPUs (AMD EPYC), summing to 4.4 min.", "r²SCAN single point, 18 runs: from 8 s (12 atoms, 200 k-points, spin-polarised, light settings) to 6.3 min (60 atoms, 150 k-points, spin-polarised) on 16 vCPUs (AMD EPYC), summing to 13 min.", "r²SCAN relaxation, 6 runs (spin-polarised): from 8 s (12 atoms, 90 k-points, 5 steps) to 6.8 min (60 atoms, 60 k-points, 6 steps) on 16 vCPUs (AMD EPYC), summing to 8.9 min.", "r²SCAN single point with band energies (12 atoms, 540 k-points, bands at 254 k-points, spin-polarised): 20 s on 16 vCPUs (AMD EPYC).", "The learned potential PET-OMat, relaxations of the shaken end members, with the choice of their supercell (60 atoms): 32 s on 4 vCPUs (Intel Xeon).", "icet and the learned potential PET-OMat, search for a special quasirandom structure, and its relaxation to start DFT from (60 atoms): 33 s on 4 vCPUs (AMD EPYC).", "Together these used 6.7 vCPU-hours.", "Its runs, timed or not, include those on its pure end members."]}}